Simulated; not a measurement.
{"formula": "CuAu2F8", "space_group": "P2_1/c", "property": "a calculation that gave no result", "of": {"calculation": "magnetocrystalline anisotropy", "settings": {"functional": "r2SCAN", "self-consistent": false}}, "method": {"name": "magnetocrystalline anisotropy, for the crystal as relaxed in r²SCAN+U (U = 3 eV on Cu)", "program": "dft"}, "notes": ["The remaining notes are on the crystal's structure and ground state.", "In our tests on five chlorides and bromides, the gap in r²SCAN with a U was up to 1.5 eV too narrow. We have tested no fluoride, whose gap may be several eV too narrow.", "With spin–orbit coupling a gap in r²SCAN+U is usually too narrow, so it needn't be nearer the real one than the gap without.", "r²SCAN+U can choose the wrong magnetic order, or give one to a crystal that really has none.", "Where Cu is beyond divalent, the gap and the moments can be false: r²SCAN with a U gave both to LaCuO₃, whose films are paramagnetic metals (Wang et al., arXiv:2504.07369, 2025)."], "caution": "The crystal's structure or ground state is in some doubt; see the notes after the results.", "structure": {"cell": {"a": 5.321, "b": 10.872, "c": 7.61, "beta": 136.65}, "sites": [["Cu", "2a", 0, 0, 0], ["Au", "4e", 0.2345, 0.1829, 0.7603], ["F", "4e", 0.0851, 0.027, 0.7927], ["F", "4e", 0.0805, 0.7263, 0.2488], ["F", "4e", 0.3748, 0.162, 0.2282], ["F", "4e", 0.4485, 0.5918, 0.7437]], "relaxed_in": "r²SCAN+U (U = 3 eV on Cu)", "starting_structure": "a guess, made by putting other elements into another crystal's structure, and relaxing or resizing it with learned potentials"}, "ground_state": {"method": "r²SCAN+U", "program": "dft", "energy_above_hull_meV_per_atom": 0, "magnetic_order": "ferromagnetic", "kind_of_order_is_decided_in_this_method": false}, "notes_on_the_results": {"notes": ["The anisotropy is not settled, since second variation couldn't be solved, and self-consistent runs alone aren't made for an order of so low a symmetry. The finest k-mesh has 56 points, with a smearing of 0.05 eV.", "The remaining notes are on the crystal's structure and ground state.", "The magnetic order is undecided, since the lowest states are too close to rank with confidence."]}, "run_times": {"this_calculation": ["r²SCAN single point with force-theorem magnetic anisotropy, stopped by an error (22 atoms, 40 k-points, spin-polarised): 42 s on 16 vCPUs (AMD EPYC).", "r²SCAN single point, 2 runs (22 atoms, spin-polarised): 24 s (40 k-points) and 29 s (56 k-points) on 16 vCPUs (AMD EPYC).", "pymatgen, Ewald sums of magnetic dipoles: 1 s on 4 vCPUs (Intel Xeon).", "Together these used 25 vCPU-minutes."]}}